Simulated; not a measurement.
{"property": "capture of carriers at a defect's level", "host": "β-Ga₂O₃", "formula": "Ga2O3", "space_group": "C2/m", "defect": "Cl on a site of O next to Ti on a site of Ga", "symbol": "Cl_O–Ti_Ga", "level": "(+2/+1)", "lies_on": "site 1 of O's 3 kinds (3 Ga at a mean 1.91 Å in the crystal) and site 2 of Ga's 2 kinds (6 O at a mean 2.00 Å in the crystal)", "series": ["Capture at the levels of Cl_O–Ti_Ga in β-Ga₂O₃", "Capture at the (+2/+1) level of Cl_O in β-Ga₂O₃, alone and with a neighbouring defect", "Capture at the (+2/+1) level of Ti_Ga in β-Ga₂O₃, alone and with a neighbouring defect"], "method": "Every value is calculated by DFT, and not measured, in our plane-wave PAW DFT code. Each is under its method's name: the screened hybrid HSE06; DD-r²SCAN, which is r²SCAN with a share of 1/ε∞ = 0.265 of unscreened exact exchange; the middle-range hybrid HISS; or plain r²SCAN, whose gap is too narrow. The cell has 170 sites, on r²SCAN's lattice, with one mean-value k-point and smooth cutoffs centred on 510 eV (HSE06 and HISS) and 540 eV (DD-r²SCAN and r²SCAN). Each charge's start came from a search of many sites, shapes and spins in r²SCAN and HSE06, on an earlier build. HSE06 relaxed those starts. To find two states that a downhill path joins, one charge's structure is then given the other charge and relaxed. Each method relaxed both states at those spins, and followed each along the line through the minima, with closed shells kept unpolarised. Lower electronic states were searched for at both minima's structures, and not at the other points. The points take a looser SCF tolerance than the default, which moved a test's energy by under 0.2 meV. Where the carrier leaves its orbital on the defect, the difference of the two curves is extended as a straight line. Levels have Kumagai and Oba's correction (Phys. Rev. B 89, 195205), and count from that method's own band edges. The ions beyond the cell are added, as a second vibration that a point charge displaces, to the relaxation energies, Huang–Rhys factors, light, barriers and cross-sections. Cross-sections follow Alkauskas, Yan and Van de Walle (Phys. Rev. B 90, 075202), on each method's anharmonic curves. All take HSE06's electron–phonon coupling with the bands within 26 meV of the edge, uncorrected for the cell's charge, and a point charge's Sommerfeld factor at HSE06's harmonic mean mass. That analysis is by our own code. There is no spin–orbit coupling, dispersion term, vibrational entropy or narrowing of the gap by vibrations.", "lab_check": {"result": "This kind missed most of the marks that were set before it was compared with measurements. Only its levels passed. The figures are HSE06's, mostly for Si, Ge and GaN, and no gate oxide or silicon nitride was checked.", "levels": "Passed in HSE06 and DD-r²SCAN, and missed in the other two. 55 of 57 were found, and missed by 0.13 eV on average (10% of the gap), and by up to 0.67. DD-r²SCAN's missed by 0.13, HISS's by 0.18 and r²SCAN's by 0.28. Differences within a host missed by 0.14 eV, which is 90% of their mean size, though those over 0.2 eV had the right sign in 93% of pairs. The only three in oxides (Ga₂O₃ and ZnO) were all about 0.4 eV too shallow (34 to 71% of their depth). HSE06's gaps of GaN and AlN are 8% too narrow, and the other hybrids' 5 to 16% too wide. Oxides' gaps may be further off.", "relaxation_energies": "Missed. 20 were too large by 0.17 eV on average (53% of the measured mean), as an offset and not a factor, and the other hybrids' were larger still. In GaN about 0.07 eV of that comes from how the measured ones are defined. Changes within a host were good to 28%, and those over 0.1 eV had the right sign in 96% of pairs. Ten phonon energies were 37% too low, largely as they leave out the ions beyond the cell.", "light": "Missed. All 16 energies were too low, by 0.45 eV on average (17%; DD-r²SCAN's missed by 12% and HISS's by 11%) and by up to 1.3 in ZnO, though changes over 0.2 eV within a host all had the right sign. Ten widths in GaN were within 11% on average, but their order was unreliable.", "cross_sections": "Missed badly. 30 of 44 got a value. The 16 that release under three times their relaxation energy were off by a median factor of 10, and by up to 10⁵. The other 14 were off by a median factor of about 6,000, and by up to 10¹⁰ or more, nearly all too low, as were all 7 at attractive centres.", "barriers": "Missed. The cross-sections' own had a value for only 11, which missed by 0.02 eV on average, or as much as their size. Of the 16 classical barriers on the curves, 8 were under 0.1 eV, and the rest were 0.12 to 2.3 eV. So a high barrier or a small cross-section here doesn't show that the real capture is slow."}, "known_error": "A random sample, of 69 levels of 25 defects, was repeated in HSE06 in a cell about twice as large, at one k-point. In gaps over 2 eV the levels moved by 0.3% of the gap on average, the relaxation energies by 1.5% of their mean and the barriers by 5% of theirs. In narrower gaps those were 1.3%, 7% and 27%, the last mostly in a few cases. Cross-sections typically moved under twofold, but at worst by over 10⁵ (in Ge). By the later, fuller set of those repeats, about one in nine distances between the minima, and one in seven Huang–Rhys factors, moved by 10% or more. Searching 26 crossings in all coordinates changed their barriers by about 20% of their mean, and lowered 5 by over 0.1 eV. In a small cell, VASP's HSE06 repeated 172 sums of the two relaxation energies to 0.3% of their mean in the wider gaps, and to 0.5% in the narrower. In one more it ended in another electronic state, and was 55% higher. A barrier that rests on an extended curve is rough. Searching 61 defects again, with three times the random moves, found a lower state at 7 of their 183 stable charges (4%).", "definitions": "Q is the mass-weighted distance along the straight line from the higher charge's minimum (x = 0) to the lower's (x = 1). A charge's relaxation energy is its energy at the other's structure above its own minimum. Its phonon energy is from the cell's curvature along Q about that minimum, and its Huang–Rhys factor counts the phonons in its relaxation. A barrier on the curves is the least classical energy at which the two states meet, with the carrier at its band's edge. Tunnelling or a crossing off the line can make a real activation energy far lower, and a repulsive centre's field adds to it. Marcus's is (released − λ)²/4λ, for the mean relaxation energy λ, where the two are within twofold. A capture is inverted if it releases more than the final charge's relaxation energy. Light's energies are vertical ones, between the level and that band's edge. They're given where they lie in the gap and both charges keep the carrier on the defect, and don't show that it glows. A width is at half height, for a Gaussian. It takes one vibration along the line for all those in the cell, and so is narrower than they would give wherever soft and stiff ones both take part. A cross-section is for direct capture by many phonons alone, into one final structure, and is the coefficient over √(3kT/m), with the density-of-states mass. It leaves out capture through excited or hydrogen-like states, other vibrations, Auger capture and light, so a real one can be far larger. The carrier is taken to be in its band, though many oxides trap holes by themselves. A host's atom between the sites, with an empty site beside it, has sometimes just swung aside by about 1 Å, with its bonds whole. A small v is a vacancy.", "notes_with_values_in_HSE06_unless_they_name_another_method": ["In this host HSE06 traps a hole with no defect, about 0.24 eV from its band's edge. So a defect binds one only by as much as its level is deeper than that."], "band_gap_eV": {"HSE06": 4.21, "DD-r²SCAN": 5.54, "HISS": 5.39, "r²SCAN": 3.02}, "level_above_valence_band_eV": {"HSE06": 2.9, "DD-r²SCAN": 3.37, "HISS": 3.12, "r²SCAN": 2.36}, "distance_between_the_minima_u½Å": {"HSE06": 1.99, "DD-r²SCAN": 2.01, "HISS": 2.04, "r²SCAN": 1.93}, "longest_move_of_an_atom_Å": {"HSE06": 0.13, "DD-r²SCAN": 0.14, "HISS": 0.15, "r²SCAN": 0.13}, "part_of_each_relaxation_energy_from_ions_beyond_the_cell_eV": 0.3, "states": [{"charge": 2, "net_spin_μB": 0, "structure_in_HSE06": "One Cl lies 0.36 Å from a 3-fold site of O, with 2 Ga at 2.29 to 2.40 Å, 1 Ti at 2.45 Å and 5 O at 2.85 to 2.87 Å. One Ti lies 0.31 Å from a 6-fold site of Ga, with 5 O at 1.83 to 2.09 Å and 1 Cl at 2.45 Å. Those two atoms are 2.45 Å apart.", "relaxation_energy_eV": {"HSE06": 1.09, "DD-r²SCAN": 1.15, "HISS": 1.19, "r²SCAN": 0.99}, "phonon_energy_meV": {"HSE06": 43, "DD-r²SCAN": 44, "HISS": 44, "r²SCAN": 41}, "Huang_Rhys_factor": {"HSE06": 22.0, "DD-r²SCAN": 23.0, "HISS": 24.0, "r²SCAN": 20.0}}, {"charge": 1, "net_spin_μB": 1, "structure_in_HSE06": "One Cl lies 0.39 Å from a 3-fold site of O, with 2 Ga at 2.28 to 2.39 Å, 1 Ti at 2.39 Å and 5 O at 2.82 to 2.93 Å. One Ti lies on a 6-fold site of Ga, with 5 O at 1.93 to 2.17 Å and 1 Cl at 2.39 Å. Those two atoms are 2.39 Å apart.", "relaxation_is_a_rough_one_from_an_extended_curve_in": "r²SCAN", "relaxation_energy_eV": {"HSE06": 1.19, "DD-r²SCAN": 1.27, "HISS": 1.31, "r²SCAN": 1.01}, "phonon_energy_meV": {"HSE06": 43, "DD-r²SCAN": 44, "HISS": 44, "r²SCAN": 41}, "Huang_Rhys_factor": {"HSE06": 25.0, "DD-r²SCAN": 26.0, "HISS": 27.0, "r²SCAN": 21.0}}], "electron_capture": {"reaction": "Cl_O–Ti_Ga(+2) + e⁻ → Cl_O–Ti_Ga(+1)", "centre": "attractive", "energy_released_eV": {"HSE06": 1.31, "DD-r²SCAN": 2.17, "HISS": 2.27, "r²SCAN": 0.66}, "barrier_rests_on_an_extended_curve_in": "HSE06, DD-r²SCAN, HISS and r²SCAN", "barrier_on_the_curves_eV": {"HSE06": 0.0, "r²SCAN": 0.03}, "Marcus's_barrier_eV": {"HSE06": 0.01, "DD-r²SCAN": 0.19, "HISS": 0.21, "r²SCAN": 0.03}, "emitted_light_eV": {"HSE06": 0.12, "DD-r²SCAN": 0.91, "HISS": 0.96}, "its_width_at_0_K_eV": {"DD-r²SCAN": 0.62, "HISS": 0.63}, "absorbed_light_that_frees_the_carrier_eV": {"HSE06": 2.4, "DD-r²SCAN": 3.33, "HISS": 3.46, "r²SCAN": 1.65}, "doubts_on_the_cross_section": "The coupling along the line is very weak, as it is where symmetry forbids it, so other vibrations, or a band just past the edge, may carry the capture. An attractive centre often captures much faster through its hydrogen-like states.", "direct_multiphonon_cross_section_at_300_K_cm²": {"HSE06": 6.2e-16, "DD-r²SCAN": 1.6e-17, "HISS": 1.2e-17, "r²SCAN": 2.1e-16}, "its_range_among_the_hybrids_in_decades": 1.7, "in_HSE06": {"coupling_eV_per_u½Å": 0.0032, "coupling_taken_at": "Cl_O–Ti_Ga(+1)", "Sommerfeld_factor_at_300_K": 15.0, "coefficient_at_300_K_cm³_per_s": 1.4e-08, "cross_section_cm²": {"150 K": 1.3e-15, "450 K": 3.7e-16}, "its_activation_energy_near_300_K_eV": -0.03}}, "hole_capture": {"reaction": "Cl_O–Ti_Ga(+1) + h⁺ → Cl_O–Ti_Ga(+2)", "centre": "repulsive", "energy_released_eV": {"HSE06": 2.9, "DD-r²SCAN": 3.37, "HISS": 3.12, "r²SCAN": 2.36}, "Marcus's_barrier_eV": {"HSE06": 0.68, "DD-r²SCAN": 0.96, "HISS": 0.7, "r²SCAN": 0.46}, "emitted_light_eV": {"HSE06": 1.81, "DD-r²SCAN": 2.21, "HISS": 1.93, "r²SCAN": 1.37}, "its_width_at_0_K_eV": {"HSE06": 0.54, "DD-r²SCAN": 0.56, "HISS": 0.56, "r²SCAN": 0.51}, "absorbed_light_that_frees_the_carrier_eV": {"HSE06": 4.09, "DD-r²SCAN": 4.64, "HISS": 4.43}, "doubts_on_the_cross_section": "A point charge overstates the repulsion of so heavy or weakly screened a carrier.", "direct_multiphonon_cross_section_at_300_K_cm²": {"HSE06": "under 1e-24", "DD-r²SCAN": "under 1e-24", "HISS": "under 1e-24", "r²SCAN": "under 1e-24"}, "in_HSE06": {"coupling_eV_per_u½Å": 0.0061, "coupling_taken_at": "Cl_O–Ti_Ga(+2)", "Sommerfeld_factor_at_300_K": 1.4e-05}}, "agreement_between_methods": {"the_level_lies": {"in the gap's upper half": "HSE06, DD-r²SCAN, HISS and r²SCAN"}, "the_lower_barrier_on_the_curves_is": {"the electron's": "HSE06, DD-r²SCAN, HISS and r²SCAN"}, "the_electron's_capture_is": {"inverted": "HSE06, DD-r²SCAN and HISS", "not inverted": "r²SCAN"}, "the_hole's_capture_is": {"inverted": "HSE06, DD-r²SCAN, HISS and r²SCAN"}, "range_of_λ_among_the_hybrids_as_percent_of_its_mean": 9}, "atoms_in_HSE06": {"orbital_that_takes_the_carrier": "By Löwdin's projections at x = 0.5 and one k-point, which can make like atoms differ, it has 86% on Ti1 (mostly d), and 0% on the half of the atoms that is furthest from the defect.", "bonds_and_near_distances_that_change_most_Å_from_+2_to_+1": ["O1–Ti1 1.832 → 2.012", "Ga3–O1 2.266 → 2.096", "O2–Ti1 1.870 → 1.985", "Ga4–O1 2.126 → 2.027", "O2–Ga3 2.022 → 1.931", "O5–Ti1 2.087 → 2.166"], "columns": "atom | place at x = 0, in Å from the defect's middle | move to x = 1, in Å | moments at x = 0 and 1, in μB | Bader charges likewise", "nearest_atoms": ["Cl1 | 0.36 0.86 -0.79 | 0.02 0.06 -0.02 | 0.00 0.02 | -0.65 -0.66", "Ti1 | -0.36 -0.86 0.79 | 0.02 0.09 -0.07 | 0.00 0.86 | 2.41 2.06", "O1 | -0.50 -2.15 2.09 | 0.05 -0.12 -0.02 | 0.00 0.02 | -1.28 -1.35", "O2 | 0.00 -2.15 -0.53 | 0.05 -0.11 -0.03 | 0.00 0.02 | -1.27 -1.33", "O3 | -2.16 -0.64 0.26 | -0.05 0.00 -0.03 | 0.00 0.00 | -1.29 -1.33", "O4 | 1.58 -0.68 1.27 | 0.03 0.02 0.02 | 0.00 0.00 | -1.33 -1.36", "O5 | -0.46 0.85 1.97 | 0.01 0.10 0.04 | 0.00 0.02 | -1.34 -1.36", "Ga1 | -0.59 0.88 -2.87 | 0.00 -0.01 0.01 | 0.00 0.00 | 1.94 1.93", "Ga2 | -0.34 2.56 0.76 | -0.01 0.00 0.03 | 0.00 0.01 | 2.02 2.01", "Ga3 | -0.28 -3.82 0.58 | -0.01 0.06 0.03 | 0.00 0.01 | 2.04 2.05", "Ga4 | 1.52 -2.19 2.75 | -0.06 -0.01 -0.03 | 0.00 0.00 | 2.05 2.05"]}, "curves_in_HSE06": {"columns": "x | Q in u½Å | the cell's energy in eV above its own minimum, of Cl_O–Ti_Ga(+2) | of Cl_O–Ti_Ga(+1). Brackets mark a point that the curve leaves out, as one charge's electrons are changing their state there or before it, and a dash one that wasn't obtained.", "points": ["-1.58 | -3.15 | 2.622 | –", "-1.19 | -2.37 | 1.419 | –", "-0.81 | -1.60 | 0.618 | –", "-0.41 | -0.81 | 0.152 | (1.582)", "0.00 | 0.00 | 0.000 | 0.897", "0.25 | 0.50 | 0.053 | 0.502", "0.50 | 0.99 | 0.207 | 0.221", "0.75 | 1.49 | 0.455 | 0.055", "1.00 | 1.99 | 0.792 | 0.000", "1.40 | 2.78 | 1.506 | 0.136", "1.84 | 3.66 | 2.537 | 0.595", "2.30 | 4.57 | 3.856 | 1.397", "2.78 | 5.52 | 5.528 | 2.601"]}, "host_crystal": {"primitive_cell_Å": ["0.0000 3.0398 0.0000", "-1.3888 0.0000 5.6410", "6.1283 -1.5199 0.0022"], "supercell_matrix": [[-2, -2, -1], [-4, 1, 0], [1, -1, -2]], "nearest_image_Å": 12.6, "means_over_directions_in_r²SCAN": {"optical_permittivity": 3.78, "static_permittivity": 11.0, "mean_longitudinal_optical_phonon_meV": 80}, "masses_of_one_band_and_valley_in_HSE06": {"electron": {"density_of_states": 0.27, "harmonic_mean": 0.27}, "hole": {"density_of_states": 3.7, "harmonic_mean": 3.6}}}, "notes_on_the_results": {"notes_with_values_in_HSE06_unless_they_name_another_method": ["In the search for starts this pair at +2 and +1 lay above its separated parts at every Fermi level, so there it isn't bound, and would last only while they can't move."]}, "run_times": ["HSE06 relaxation and search for lower electronic states in our DFT code, 3 runs (170 atoms): 22 to 36 s each on one H100.", "HSE06 in our DFT code: both charges' relaxations, the points of both curves, and the searches for lower electronic states (170 atoms): 212 s on one H100.", "HSE06 relaxation of the perfect supercell, and band edges in the primitive cell, in our DFT code (170 atoms): 19 s on one H200.", "HSE06 electron–phonon couplings with the band edges in our DFT code (170 atoms): 176 s on one H100.", "DD-r²SCAN in our DFT code: both charges' relaxations, the points of both curves, and the searches for lower electronic states (170 atoms): 289 s on one H100.", "DD-r²SCAN relaxation of the perfect supercell, and band edges in the primitive cell, in our DFT code (170 atoms): 17 s on one H200.", "HISS in our DFT code: both charges' relaxations, the points of both curves, and the searches for lower electronic states (170 atoms): 280 s on one H100.", "HISS relaxation of the perfect supercell, and band edges in the primitive cell, in our DFT code (170 atoms): 51 s on one H200.", "r²SCAN in our DFT code: both charges' relaxations, the points of both curves, and the searches for lower electronic states (170 atoms): 1,417 s on 32 vCPUs (AMD EPYC 9755).", "r²SCAN relaxation of the perfect supercell, and band edges in the primitive cell, in our DFT code (170 atoms): 20 s on 32 vCPUs (AMD EPYC)."]}